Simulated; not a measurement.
{"formula": "C14H20Cl2N2Na2O7S2", "space_group": "C2", "property": "infrared spectrum", "method": {"name": "r²SCAN+rVV10, from the harmonic vibrations at Γ and the Born charges, with the response to a field in r²SCAN", "program": "dft", "known_error": "In our tests of r²SCAN on 200 measured infrared and Raman lines of 41 crystals, half of the frequencies were within 1.6% and nine in ten within 7%, soft ones worst, but no intensity was compared with a measurement."}, "notes": ["By symmetry, the optical modes are 72A + 72B, seen in both Raman and infrared spectra.", "Only a few kinds of bond are examined in naming a mode's motion, so it may also stretch others.", "The lines are at their harmonic, transverse frequencies. Stability away from Γ wasn't calculated. Intensities are areas, averaged over directions and for a mole of the formula as it's written. A relative one has the largest as 100. Brackets give the direction of the field that is absorbed. Only the main shares of the kinetic energy are given.", "Harmonic stretches of bonds to H lie several per cent above the real ones.", "The remaining notes are on the crystal's structure and ground state.", "The gap in r²SCAN+rVV10 is typically 20 to 30% too narrow, by our tests."], "structure": {"cell": {"a": 10.746, "b": 6.477, "c": 14.363, "beta": 100.43}, "sites": [["Na", "4c", 0.1442, -0.002, 0.9748], ["C", "4c", 0.0427, 0.8678, 0.6962], ["C", "4c", 0.0972, 0.8837, 0.3361], ["C", "4c", 0.1398, 0.4165, 0.5971], ["C", "4c", 0.146, 0.9651, 0.4252], ["C", "4c", 0.1854, 0.8204, 0.2805], ["C", "4c", 0.1851, 0.3377, 0.6866], ["C", "4c", 0.2247, 0.4803, 0.5407], ["O", "2a", 0, 0.2732, 0], ["O", "4c", 0.0593, 0.8691, 0.1061], ["O", "4c", 0.2068, 0.6738, 0.9093], ["O", "4c", 0.2457, 0.1625, 0.8666], ["N", "4c", 0.0422, 0.529, 0.1683], ["H", "4c", 0.0165, 0.3663, 0.0546], ["H", "4c", 0.0385, 0.4295, 0.5734], ["H", "4c", 0.071, 0.7079, 0.7114], ["H", "4c", 0.0739, 0.955, 0.7612], ["H", "4c", 0.0929, 0.9259, 0.6421], ["H", "4c", 0.0803, 0.0181, 0.469], ["H", "4c", 0.1202, 0.2902, 0.7318], ["H", "4c", 0.1278, 0.6098, 0.8774], ["H", "4c", 0.1916, 0.5422, 0.4704], ["H", "4c", 0.2527, 0.7074, 0.8591], ["S", "4c", 0.1374, 0.7171, 0.1648], ["Cl", "4c", 0.1159, 0.3354, 0.2445]], "relaxed_in": "r²SCAN+rVV10", "starting_structure": "a measured one from the Crystallography Open Database"}, "values": {"infrared_active_lines": 144, "strongest_line_cm-1": 3473, "its_intensity_km_per_mol": 3992, "total_intensity_km_per_mol": 14187, "highest_polar_longitudinal_frequency_cm-1": 3689, "lines": [{"frequency_cm-1": 49, "symmetry": "B (⊥ b)", "relative_intensity": 0, "raman_active": true, "kinetic_energy": "C 38%, O 21%, Cl 17%"}, {"frequency_cm-1": 52, "symmetry": "A (∥ b)", "relative_intensity": 0, "raman_active": true, "kinetic_energy": "C 36%, Cl 30%", "motion": "shifts C₇H₇O₂NSCl groups"}, {"frequency_cm-1": 54, "symmetry": "B (⊥ b)", "relative_intensity": 0, "raman_active": true, "kinetic_energy": "C 36%, O 27%", "motion": "turns C₇H₇O₂NSCl groups"}, {"frequency_cm-1": 60, "symmetry": "A (∥ b)", "relative_intensity": 0, "raman_active": true, "kinetic_energy": "C 62%", "motion": "turns C₇H₇O₂NSCl groups"}, {"frequency_cm-1": 69, "symmetry": "A (∥ b)", "relative_intensity": 0, "raman_active": true, "kinetic_energy": "C 32%, O 26%, Cl 19%", "motion": "turns C₇H₇O₂NSCl groups"}, {"frequency_cm-1": 78, "symmetry": "B (⊥ b)", "relative_intensity": 0, "raman_active": true, "kinetic_energy": "C 37%, Cl 36%, O 16%", "motion": "turns C₇H₇O₂NSCl groups"}, {"frequency_cm-1": 89, "symmetry": "A (∥ b)", "relative_intensity": 0, "raman_active": true, "kinetic_energy": "Cl 47%, C 27%", "motion": "shifts C₇H₇O₂NSCl groups"}, {"frequency_cm-1": 95, "symmetry": "A (∥ b)", "relative_intensity": 0, "raman_active": true, "kinetic_energy": "C 34%, O 24%, Cl 20%"}, {"frequency_cm-1": 97, "symmetry": "B (⊥ b)", "relative_intensity": 0, "raman_active": true, "kinetic_energy": "Cl 52%, O 19%", "motion": "turns C₇H₇O₂NSCl groups"}, {"frequency_cm-1": 108, "symmetry": "A (∥ b)", "relative_intensity": 0, "raman_active": true, "kinetic_energy": "O 26%, C 24%, Cl 19%"}, {"frequency_cm-1": 110, "symmetry": "B (⊥ b)", "relative_intensity": 0, "raman_active": true, "kinetic_energy": "C 49%, Cl 32%", "motion": "bends C₇H₇O₂NSCl groups"}, {"frequency_cm-1": 117, "symmetry": "B (⊥ b)", "relative_intensity": 0, "raman_active": true, "kinetic_energy": "O 41%, Na 35%"}, {"frequency_cm-1": 123, "symmetry": "A (∥ b)", "relative_intensity": 0, "raman_active": true, "kinetic_energy": "Cl 28%, O 27%, Na 22%"}, {"frequency_cm-1": 133, "symmetry": "A (∥ b)", "relative_intensity": 0, "raman_active": true, "kinetic_energy": "Na 40%, O 27%"}, {"frequency_cm-1": 135, "symmetry": "B (⊥ b)", "relative_intensity": 0, "raman_active": true, "kinetic_energy": "C 39%, O 24%, Na 16%"}, {"frequency_cm-1": 137, "symmetry": "B (⊥ b)", "relative_intensity": 0, "raman_active": true, "kinetic_energy": "C 32%, O 31%, Na 15%"}, {"frequency_cm-1": 151, "symmetry": "A (∥ b)", "relative_intensity": 0, "raman_active": true, "kinetic_energy": "C 47%, O 16%, Na 15%", "motion": "bends C₇H₇O₂NSCl groups"}, {"frequency_cm-1": 153, "symmetry": "B (⊥ b)", "relative_intensity": 0, "raman_active": true, "kinetic_energy": "O 53%, C 22%"}, {"frequency_cm-1": 157, "symmetry": "A (∥ b)", "relative_intensity": 0, "raman_active": true, "kinetic_energy": "C 67%, H 24%", "motion": "bends C₇H₇O₂NSCl groups"}, {"frequency_cm-1": 158, "symmetry": "B (⊥ b)", "relative_intensity": 0, "raman_active": true, "kinetic_energy": "O 34%, C 30%"}, {"frequency_cm-1": 180, "symmetry": "B (⊥ b)", "relative_intensity": 1, "raman_active": true, "kinetic_energy": "O 64%", "motion": "shifts H₂O groups"}, {"frequency_cm-1": 182, "symmetry": "A (∥ b)", "relative_intensity": 0, "raman_active": true, "kinetic_energy": "O 72%", "motion": "shifts H₂O groups"}, {"frequency_cm-1": 186, "symmetry": "A (∥ b)", "relative_intensity": 0, "raman_active": true, "kinetic_energy": "O 65%, Na 22%", "motion": "shifts H₂O groups"}, {"frequency_cm-1": 192, "symmetry": "B (⊥ b)", "relative_intensity": 0, "raman_active": true, "kinetic_energy": "O 71%", "motion": "shifts H₂O groups"}, {"frequency_cm-1": 193, "symmetry": "B (⊥ b)", "relative_intensity": 0, "raman_active": true, "kinetic_energy": "O 29%, Na 22%, Cl 19%"}, {"frequency_cm-1": 196, "symmetry": "A (∥ b)", "relative_intensity": 0, "raman_active": true, "kinetic_energy": "Na 46%, O 33%"}, {"frequency_cm-1": 202, "symmetry": "A (∥ b)", "relative_intensity": 0, "raman_active": true, "kinetic_energy": "O 41%, Cl 30%", "motion": "bends C₇H₇O₂NSCl groups"}, {"frequency_cm-1": 211, "symmetry": "B (⊥ b)", "relative_intensity": 0, "raman_active": true, "kinetic_energy": "O 57%, Na 15%"}, {"frequency_cm-1": 215, "symmetry": "B (⊥ b)", "relative_intensity": 0, "raman_active": true, "kinetic_energy": "O 39%, C 38%", "motion": "bends C₇H₇O₂NSCl groups"}, {"frequency_cm-1": 224, "symmetry": "B (⊥ b)", "relative_intensity": 2, "raman_active": true, "kinetic_energy": "Na 55%, O 29%"}, {"frequency_cm-1": 230, "symmetry": "A (∥ b)", "relative_intensity": 0, "raman_active": true, "kinetic_energy": "C 34%, Na 32%, O 19%", "motion": "bends C₇H₇O₂NSCl groups"}, {"frequency_cm-1": 233, "symmetry": "A (∥ b)", "relative_intensity": 0, "raman_active": true, "kinetic_energy": "O 51%, Na 21%"}, {"frequency_cm-1": 243, "symmetry": "A (∥ b)", "relative_intensity": 1, "raman_active": true, "kinetic_energy": "H 35%, O 34%, Na 19%"}, {"frequency_cm-1": 243, "symmetry": "B (⊥ b)", "relative_intensity": 0, "raman_active": true, "kinetic_energy": "H 63%", "motion": "bends C₇H₇O₂NSCl groups"}, {"frequency_cm-1": 252, "symmetry": "A (∥ b)", "relative_intensity": 0, "raman_active": true, "kinetic_energy": "H 49%, O 33%"}, {"frequency_cm-1": 254, "symmetry": "B (⊥ b)", "relative_intensity": 0, "raman_active": true, "kinetic_energy": "C 45%, H 30%", "motion": "bends C₇H₇O₂NSCl groups"}, {"frequency_cm-1": 265, "symmetry": "A (∥ b)", "relative_intensity": 0, "raman_active": true, "kinetic_energy": "C 46%, H 22%, O 18%", "motion": "bends C₇H₇O₂NSCl groups"}, {"frequency_cm-1": 267, "symmetry": "B (⊥ b)", "relative_intensity": 2, "raman_active": true, "kinetic_energy": "O 42%, Na 39%, H 17%"}, {"frequency_cm-1": 312, "symmetry": "B (⊥ b)", "relative_intensity": 0, "raman_active": true, "kinetic_energy": "C 42%, O 32%", "motion": "bends C₇H₇O₂NSCl groups"}, {"frequency_cm-1": 317, "symmetry": "A (∥ b)", "relative_intensity": 0, "raman_active": true, "kinetic_energy": "C 43%, O 33%", "motion": "bends C₇H₇O₂NSCl groups"}, {"frequency_cm-1": 334, "symmetry": "A (∥ b)", "relative_intensity": 0, "raman_active": true, "kinetic_energy": "O 44%, C 25%", "motion": "bends C₇H₇O₂NSCl groups"}, {"frequency_cm-1": 335, "symmetry": "B (⊥ b)", "relative_intensity": 0, "raman_active": true, "kinetic_energy": "O 43%, C 26%", "motion": "bends C₇H₇O₂NSCl groups"}, {"frequency_cm-1": 357, "symmetry": "B (⊥ b)", "relative_intensity": 0, "raman_active": true, "kinetic_energy": "N 40%, C 28%, O 16%", "motion": "bends C₇H₇O₂NSCl groups"}, {"frequency_cm-1": 363, "symmetry": "A (∥ b)", "relative_intensity": 0, "raman_active": true, "kinetic_energy": "N 40%, C 26%, O 18%", "motion": "bends C₇H₇O₂NSCl groups"}, {"frequency_cm-1": 410, "symmetry": "A (∥ b)", "relative_intensity": 0, "raman_active": true, "kinetic_energy": "O 35%, C 26%, Cl 18%", "motion": "bends C₇H₇O₂NSCl groups"}, {"frequency_cm-1": 411, "symmetry": "B (⊥ b)", "relative_intensity": 0, "raman_active": true, "kinetic_energy": "O 37%, C 23%, Cl 19%", "motion": "bends C₇H₇O₂NSCl groups"}, {"frequency_cm-1": 445, "symmetry": "B (⊥ b)", "relative_intensity": 0, "raman_active": true, "kinetic_energy": "C 59%, H 22%", "motion": "bends C₇H₇O₂NSCl groups"}, {"frequency_cm-1": 452, "symmetry": "A (∥ b)", "relative_intensity": 0, "raman_active": true, "kinetic_energy": "C 59%, H 21%", "motion": "bends C₇H₇O₂NSCl groups"}, {"frequency_cm-1": 471, "symmetry": "A (∥ b)", "relative_intensity": 0, "raman_active": true, "kinetic_energy": "C 34%, O 23%, H 19%", "motion": "bends C₇H₇O₂NSCl groups"}, {"frequency_cm-1": 471, "symmetry": "B (⊥ b)", "relative_intensity": 0, "raman_active": true, "kinetic_energy": "C 38%, O 22%, H 18%", "motion": "bends C₇H₇O₂NSCl groups"}, {"frequency_cm-1": 477, "symmetry": "B (⊥ b)", "relative_intensity": 7, "raman_active": true, "kinetic_energy": "H 72%", "motion": "turns H₂O groups"}, {"frequency_cm-1": 481, "symmetry": "A (∥ b)", "relative_intensity": 6, "raman_active": true, "kinetic_energy": "H 70%", "motion": "turns H₂O groups"}, {"frequency_cm-1": 499, "symmetry": "B (⊥ b)", "relative_intensity": 4, "raman_active": true, "kinetic_energy": "H 81%", "motion": "turns H₂O groups"}, {"frequency_cm-1": 501, "symmetry": "A (∥ b)", "relative_intensity": 9, "raman_active": true, "kinetic_energy": "H 75%", "motion": "turns H₂O groups"}, {"frequency_cm-1": 510, "symmetry": "B (⊥ b)", "relative_intensity": 0, "raman_active": true, "kinetic_energy": "H 45%, C 34%", "motion": "bends C₇H₇O₂NSCl groups"}, {"frequency_cm-1": 515, "symmetry": "A (∥ b)", "relative_intensity": 1, "raman_active": true, "kinetic_energy": "H 49%, C 33%", "motion": "bends C₇H₇O₂NSCl groups"}, {"frequency_cm-1": 546, "symmetry": "B (⊥ b)", "relative_intensity": 2, "raman_active": true, "kinetic_energy": "C 68%", "motion": "bends C₇H₇O₂NSCl groups"}, {"frequency_cm-1": 552, "symmetry": "A (∥ b)", "relative_intensity": 1, "raman_active": true, "kinetic_energy": "C 72%", "motion": "bends C₇H₇O₂NSCl groups"}, {"frequency_cm-1": 574, "symmetry": "B (⊥ b)", "relative_intensity": 0, "raman_active": true, "kinetic_energy": "C 36%, O 23%, S 19%", "motion": "bends C₇H₇O₂NSCl groups"}, {"frequency_cm-1": 577, "symmetry": "A (∥ b)", "relative_intensity": 2, "raman_active": true, "kinetic_energy": "C 39%, O 21%, S 18%", "motion": "bends C₇H₇O₂NSCl groups"}, {"frequency_cm-1": 578, "symmetry": "B (⊥ b)", "relative_intensity": 4, "raman_active": true, "kinetic_energy": "C 38%, S 27%, O 20%", "motion": "bends C₇H₇O₂NSCl groups"}, {"frequency_cm-1": 588, "symmetry": "A (∥ b)", "relative_intensity": 2, "raman_active": true, "kinetic_energy": "C 31%, S 27%, O 25%", "motion": "bends C₇H₇O₂NSCl groups"}, {"frequency_cm-1": 645, "symmetry": "B (⊥ b)", "relative_intensity": 6, "raman_active": true, "kinetic_energy": "H 94%", "motion": "turns H₂O groups"}, {"frequency_cm-1": 673, "symmetry": "B (⊥ b)", "relative_intensity": 3, "raman_active": true, "kinetic_energy": "N 48%, C 31%"}, {"frequency_cm-1": 675, "symmetry": "A (∥ b)", "relative_intensity": 1, "raman_active": true, "kinetic_energy": "N 47%, C 32%"}, {"frequency_cm-1": 685, "symmetry": "A (∥ b)", "relative_intensity": 0, "raman_active": true, "kinetic_energy": "H 91%", "motion": "turns H₂O groups"}, {"frequency_cm-1": 698, "symmetry": "B (⊥ b)", "relative_intensity": 5, "raman_active": true, "kinetic_energy": "H 59%, C 25%", "motion": "turns H₂O groups"}, {"frequency_cm-1": 704, "symmetry": "A (∥ b)", "relative_intensity": 3, "raman_active": true, "kinetic_energy": "C 42%, H 21%, N 18%"}, {"frequency_cm-1": 706, "symmetry": "B (⊥ b)", "relative_intensity": 1, "raman_active": true, "kinetic_energy": "H 42%, N 21%, C 20%"}, {"frequency_cm-1": 728, "symmetry": "B (⊥ b)", "relative_intensity": 0, "raman_active": true, "kinetic_energy": "C 73%, H 25%", "motion": "bends C₇H₇O₂NSCl groups"}, {"frequency_cm-1": 729, "symmetry": "A (∥ b)", "relative_intensity": 0, "raman_active": true, "kinetic_energy": "C 72%, H 24%", "motion": "bends C₇H₇O₂NSCl groups"}, {"frequency_cm-1": 735, "symmetry": "A (∥ b)", "relative_intensity": 0, "raman_active": true, "kinetic_energy": "H 79%", "motion": "turns H₂O groups"}, {"frequency_cm-1": 755, "symmetry": "B (⊥ b)", "relative_intensity": 6, "raman_active": true, "kinetic_energy": "H 88%", "motion": "turns H₂O groups"}, {"frequency_cm-1": 762, "symmetry": "B (⊥ b)", "relative_intensity": 0, "raman_active": true, "kinetic_energy": "H 76%, C 22%", "motion": "bends C₇H₇O₂NSCl groups"}, {"frequency_cm-1": 773, "symmetry": "A (∥ b)", "relative_intensity": 4, "raman_active": true, "kinetic_energy": "H 78%, C 21%", "motion": "bends C₇H₇O₂NSCl groups"}, {"frequency_cm-1": 819, "symmetry": "A (∥ b)", "relative_intensity": 0, "raman_active": true, "kinetic_energy": "C 83%", "motion": "bends C₇H₇O₂NSCl groups"}, {"frequency_cm-1": 821, "symmetry": "B (⊥ b)", "relative_intensity": 0, "raman_active": true, "kinetic_energy": "C 83%", "motion": "bends C₇H₇O₂NSCl groups"}, {"frequency_cm-1": 876, "symmetry": "B (⊥ b)", "relative_intensity": 0, "raman_active": true, "kinetic_energy": "H 76%, C 24%", "motion": "bends C₇H₇O₂NSCl groups"}, {"frequency_cm-1": 893, "symmetry": "A (∥ b)", "relative_intensity": 0, "raman_active": true, "kinetic_energy": "H 78%, C 22%", "motion": "bends C₇H₇O₂NSCl groups"}, {"frequency_cm-1": 916, "symmetry": "B (⊥ b)", "relative_intensity": 6, "raman_active": true, "kinetic_energy": "N 66%, S 21%", "motion": "stretches N–S"}, {"frequency_cm-1": 920, "symmetry": "A (∥ b)", "relative_intensity": 13, "raman_active": true, "kinetic_energy": "N 66%, S 21%", "motion": "stretches N–S"}, {"frequency_cm-1": 976, "symmetry": "B (⊥ b)", "relative_intensity": 0, "raman_active": true, "kinetic_energy": "H 72%, C 27%", "motion": "bends C₇H₇O₂NSCl groups"}, {"frequency_cm-1": 982, "symmetry": "A (∥ b)", "relative_intensity": 0, "raman_active": true, "kinetic_energy": "H 72%, C 27%", "motion": "bends C₇H₇O₂NSCl groups"}, {"frequency_cm-1": 998, "symmetry": "B (⊥ b)", "relative_intensity": 0, "raman_active": true, "kinetic_energy": "H 66%, C 34%", "motion": "bends C₇H₇O₂NSCl groups"}, {"frequency_cm-1": 1002, "symmetry": "A (∥ b)", "relative_intensity": 0, "raman_active": true, "kinetic_energy": "H 66%, C 34%", "motion": "bends C₇H₇O₂NSCl groups"}, {"frequency_cm-1": 1005, "symmetry": "B (⊥ b)", "relative_intensity": 0, "raman_active": true, "kinetic_energy": "H 74%, C 26%", "motion": "bends C₇H₇O₂NSCl groups"}, {"frequency_cm-1": 1011, "symmetry": "A (∥ b)", "relative_intensity": 0, "raman_active": true, "kinetic_energy": "H 76%, C 24%", "motion": "bends C₇H₇O₂NSCl groups"}, {"frequency_cm-1": 1049, "symmetry": "B (⊥ b)", "relative_intensity": 0, "raman_active": true, "kinetic_energy": "H 61%, C 39%", "motion": "bends C₇H₇O₂NSCl groups"}, {"frequency_cm-1": 1050, "symmetry": "A (∥ b)", "relative_intensity": 0, "raman_active": true, "kinetic_energy": "H 61%, C 39%", "motion": "bends C₇H₇O₂NSCl groups"}, {"frequency_cm-1": 1059, "symmetry": "B (⊥ b)", "relative_intensity": 0, "raman_active": true, "kinetic_energy": "C 76%, H 18%", "motion": "stretches C–C symmetrically"}, {"frequency_cm-1": 1062, "symmetry": "A (∥ b)", "relative_intensity": 0, "raman_active": true, "kinetic_energy": "C 76%, H 20%", "motion": "stretches C–C symmetrically"}, {"frequency_cm-1": 1076, "symmetry": "B (⊥ b)", "relative_intensity": 2, "raman_active": true, "kinetic_energy": "C 54%, H 32%"}, {"frequency_cm-1": 1076, "symmetry": "A (∥ b)", "relative_intensity": 2, "raman_active": true, "kinetic_energy": "C 57%, H 30%"}, {"frequency_cm-1": 1129, "symmetry": "B (⊥ b)", "relative_intensity": 15, "raman_active": true, "kinetic_energy": "O 55%, S 25%", "motion": "stretches S–O symmetrically"}, {"frequency_cm-1": 1141, "symmetry": "A (∥ b)", "relative_intensity": 4, "raman_active": true, "kinetic_energy": "O 53%, S 24%", "motion": "stretches S–O symmetrically"}, {"frequency_cm-1": 1154, "symmetry": "B (⊥ b)", "relative_intensity": 3, "raman_active": true, "kinetic_energy": "H 59%, C 37%", "motion": "bends C₇H₇O₂NSCl groups"}, {"frequency_cm-1": 1161, "symmetry": "A (∥ b)", "relative_intensity": 0, "raman_active": true, "kinetic_energy": "H 58%, C 33%", "motion": "bends C₇H₇O₂NSCl groups"}, {"frequency_cm-1": 1176, "symmetry": "B (⊥ b)", "relative_intensity": 0, "raman_active": true, "kinetic_energy": "H 90%", "motion": "bends C₇H₇O₂NSCl groups"}, {"frequency_cm-1": 1190, "symmetry": "A (∥ b)", "relative_intensity": 0, "raman_active": true, "kinetic_energy": "H 88%", "motion": "bends C₇H₇O₂NSCl groups"}, {"frequency_cm-1": 1226, "symmetry": "B (⊥ b)", "relative_intensity": 2, "raman_active": true, "kinetic_energy": "C 62%, H 33%", "motion": "stretches C–C"}, {"frequency_cm-1": 1227, "symmetry": "A (∥ b)", "relative_intensity": 0, "raman_active": true, "kinetic_energy": "C 63%, H 33%", "motion": "stretches C–C"}, {"frequency_cm-1": 1259, "symmetry": "B (⊥ b)", "relative_intensity": 17, "raman_active": true, "kinetic_energy": "O 51%, S 41%", "motion": "stretches S–O antisymmetrically"}, {"frequency_cm-1": 1265, "symmetry": "A (∥ b)", "relative_intensity": 4, "raman_active": true, "kinetic_energy": "O 52%, S 41%", "motion": "stretches S–O antisymmetrically"}, {"frequency_cm-1": 1291, "symmetry": "A (∥ b)", "relative_intensity": 0, "raman_active": true, "kinetic_energy": "H 61%, C 38%", "motion": "bends C₇H₇O₂NSCl groups"}, {"frequency_cm-1": 1291, "symmetry": "B (⊥ b)", "relative_intensity": 1, "raman_active": true, "kinetic_energy": "H 64%, C 36%", "motion": "bends C₇H₇O₂NSCl groups"}, {"frequency_cm-1": 1354, "symmetry": "B (⊥ b)", "relative_intensity": 0, "raman_active": true, "kinetic_energy": "C 94%", "motion": "stretches C–C antisymmetrically"}, {"frequency_cm-1": 1355, "symmetry": "A (∥ b)", "relative_intensity": 0, "raman_active": true, "kinetic_energy": "C 94%", "motion": "stretches C–C antisymmetrically"}, {"frequency_cm-1": 1396, "symmetry": "A (∥ b)", "relative_intensity": 0, "raman_active": true, "kinetic_energy": "H 79%, C 21%", "motion": "bends C₇H₇O₂NSCl groups"}, {"frequency_cm-1": 1396, "symmetry": "B (⊥ b)", "relative_intensity": 0, "raman_active": true, "kinetic_energy": "H 79%, C 21%", "motion": "bends C₇H₇O₂NSCl groups"}, {"frequency_cm-1": 1447, "symmetry": "B (⊥ b)", "relative_intensity": 0, "raman_active": true, "kinetic_energy": "H 86%", "motion": "bends C₇H₇O₂NSCl groups"}, {"frequency_cm-1": 1449, "symmetry": "A (∥ b)", "relative_intensity": 0, "raman_active": true, "kinetic_energy": "H 93%", "motion": "bends C₇H₇O₂NSCl groups"}, {"frequency_cm-1": 1457, "symmetry": "B (⊥ b)", "relative_intensity": 0, "raman_active": true, "kinetic_energy": "H 65%, C 35%", "motion": "bends C₇H₇O₂NSCl groups"}, {"frequency_cm-1": 1462, "symmetry": "A (∥ b)", "relative_intensity": 0, "raman_active": true, "kinetic_energy": "H 63%, C 37%", "motion": "bends C₇H₇O₂NSCl groups"}, {"frequency_cm-1": 1487, "symmetry": "B (⊥ b)", "relative_intensity": 3, "raman_active": true, "kinetic_energy": "H 64%, C 36%", "motion": "bends C₇H₇O₂NSCl groups"}, {"frequency_cm-1": 1489, "symmetry": "A (∥ b)", "relative_intensity": 0, "raman_active": true, "kinetic_energy": "C 51%, H 49%"}, {"frequency_cm-1": 1493, "symmetry": "A (∥ b)", "relative_intensity": 0, "raman_active": true, "kinetic_energy": "H 60%, C 40%", "motion": "bends C₇H₇O₂NSCl groups"}, {"frequency_cm-1": 1494, "symmetry": "B (⊥ b)", "relative_intensity": 2, "raman_active": true, "kinetic_energy": "C 50%, H 50%"}, {"frequency_cm-1": 1598, "symmetry": "B (⊥ b)", "relative_intensity": 0, "raman_active": true, "kinetic_energy": "C 88%", "motion": "stretches C–C"}, {"frequency_cm-1": 1601, "symmetry": "A (∥ b)", "relative_intensity": 0, "raman_active": true, "kinetic_energy": "C 87%", "motion": "stretches C–C"}, {"frequency_cm-1": 1624, "symmetry": "A (∥ b)", "relative_intensity": 0, "raman_active": true, "kinetic_energy": "C 91%", "motion": "stretches C–C antisymmetrically"}, {"frequency_cm-1": 1624, "symmetry": "B (⊥ b)", "relative_intensity": 1, "raman_active": true, "kinetic_energy": "C 91%", "motion": "stretches C–C antisymmetrically"}, {"frequency_cm-1": 1649, "symmetry": "B (⊥ b)", "relative_intensity": 3, "raman_active": true, "kinetic_energy": "H 93%", "motion": "bends H₂O groups"}, {"frequency_cm-1": 1652, "symmetry": "A (∥ b)", "relative_intensity": 0, "raman_active": true, "kinetic_energy": "H 93%", "motion": "bends H₂O groups"}, {"frequency_cm-1": 1687, "symmetry": "A (∥ b)", "relative_intensity": 1, "raman_active": true, "kinetic_energy": "H 94%", "motion": "bends H₂O groups"}, {"frequency_cm-1": 3039, "symmetry": "A (∥ b)", "relative_intensity": 0, "raman_active": true, "kinetic_energy": "H 97%", "motion": "stretches C–H symmetrically"}, {"frequency_cm-1": 3040, "symmetry": "B (⊥ b)", "relative_intensity": 0, "raman_active": true, "kinetic_energy": "H 97%", "motion": "stretches C–H symmetrically"}, {"frequency_cm-1": 3109, "symmetry": "A (∥ b)", "relative_intensity": 0, "raman_active": true, "kinetic_energy": "H 91%", "motion": "stretches C–H antisymmetrically"}, {"frequency_cm-1": 3109, "symmetry": "B (⊥ b)", "relative_intensity": 0, "raman_active": true, "kinetic_energy": "H 91%", "motion": "stretches C–H antisymmetrically"}, {"frequency_cm-1": 3124, "symmetry": "B (⊥ b)", "relative_intensity": 1, "raman_active": true, "kinetic_energy": "H 91%", "motion": "stretches C–H antisymmetrically"}, {"frequency_cm-1": 3124, "symmetry": "A (∥ b)", "relative_intensity": 0, "raman_active": true, "kinetic_energy": "H 91%", "motion": "stretches C–H antisymmetrically"}, {"frequency_cm-1": 3157, "symmetry": "B (⊥ b)", "relative_intensity": 0, "raman_active": true, "kinetic_energy": "H 92%", "motion": "stretches C–H"}, {"frequency_cm-1": 3161, "symmetry": "A (∥ b)", "relative_intensity": 0, "raman_active": true, "kinetic_energy": "H 92%", "motion": "stretches C–H"}, {"frequency_cm-1": 3169, "symmetry": "B (⊥ b)", "relative_intensity": 1, "raman_active": true, "kinetic_energy": "H 92%", "motion": "stretches C–H"}, {"frequency_cm-1": 3175, "symmetry": "A (∥ b)", "relative_intensity": 0, "raman_active": true, "kinetic_energy": "H 92%", "motion": "stretches C–H"}, {"frequency_cm-1": 3179, "symmetry": "B (⊥ b)", "relative_intensity": 0, "raman_active": true, "kinetic_energy": "H 91%", "motion": "stretches C–H"}, {"frequency_cm-1": 3180, "symmetry": "A (∥ b)", "relative_intensity": 0, "raman_active": true, "kinetic_energy": "H 91%", "motion": "stretches C–H"}, {"frequency_cm-1": 3222, "symmetry": "B (⊥ b)", "relative_intensity": 0, "raman_active": true, "kinetic_energy": "H 92%", "motion": "stretches C–H"}, {"frequency_cm-1": 3222, "symmetry": "A (∥ b)", "relative_intensity": 0, "raman_active": true, "kinetic_energy": "H 92%", "motion": "stretches C–H"}, {"frequency_cm-1": 3425, "symmetry": "A (∥ b)", "relative_intensity": 20, "raman_active": true, "kinetic_energy": "H 95%", "motion": "stretches O–H"}, {"frequency_cm-1": 3431, "symmetry": "B (⊥ b)", "relative_intensity": 29, "raman_active": true, "kinetic_energy": "H 94%", "motion": "stretches O–H"}, {"frequency_cm-1": 3457, "symmetry": "A (∥ b)", "relative_intensity": 2, "raman_active": true, "kinetic_energy": "H 95%", "motion": "stretches O–H"}, {"frequency_cm-1": 3473, "symmetry": "B (⊥ b)", "relative_intensity": 100, "raman_active": true, "kinetic_energy": "H 93%", "motion": "stretches O–H antisymmetrically"}, {"frequency_cm-1": 3684, "symmetry": "B (⊥ b)", "relative_intensity": 24, "raman_active": true, "kinetic_energy": "H 94%", "motion": "stretches O–H"}, {"frequency_cm-1": 3685, "symmetry": "A (∥ b)", "relative_intensity": 7, "raman_active": true, "kinetic_energy": "H 94%", "motion": "stretches O–H"}]}, "ground_state": {"method": "r²SCAN+rVV10", "program": "dft", "energy_above_hull_meV_per_atom": 270, "magnetic_order": "none"}, "notes_on_the_results": {"notes": ["The Born charges, as means over directions and each element's atoms, are 1.26 for Na, −0.10 for C, −1.23 for O, −1.02 for N, 0.22 for H, 2.87 for S and −0.30 for Cl. A line's dipole needn't follow from the mean Born charges, since their principal values run from 1.00 to 1.53 for Na, from −0.47 to 0.59 for C, from −2.14 to −0.81 for O, from −1.83 to −0.37 for N and from −0.17 to 1.36 for H.", "The remaining notes are on the crystal's structure and ground state.", "Its volume ends 5% smaller than in the measured structure from which it began. The calculation leaves out thermal and zero-point expansion."]}, "run_times": {"this_property": ["r²SCAN+rVV10 finite-difference Γ-point phonons with their ground state (49 atoms, 24 k-points): 18 min on 16 vCPUs (Intel Xeon).", "r²SCAN DFPT permittivity and Born charges with their ground state (49 atoms, 24 k-points, further k-points of its own for the field's response): 44 s on 16 vCPUs (Intel Xeon).", "Together these used 4.9 vCPU-hours."]}}